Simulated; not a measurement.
{"formula": "Sr4SnN4", "space_group": "P-1", "property": "band gap", "method": {"name": "HSE06, without phonons or spin–orbit coupling, but for the values that name the coupling", "program": "dft", "known_error": "In our tests on 150 semiconductors to which it gave 1 to 4 eV, HSE06 missed the measured gap by 0.3 eV on average, and was up to about 1 eV too narrow in ionic ones."}, "notes": ["The change that spin–orbit coupling makes to the gap is from HSE06 made self-consistent with it.", "Coordinates of k are in the reciprocal axes of the conventional cell."], "values": {"band_gap_eV": 1.65, "gap_type": "indirect", "valence_top_at": "zone-boundary point k = (0.5, 0.5, 0)", "conduction_bottom_at": "Γ", "least_direct_gap_eV": 1.74, "least_direct_gap_at": "Γ", "band_gap_with_spin_orbit_eV": 1.65, "least_direct_gap_with_spin_orbit_eV": 1.74}, "structure": {"cell": {"a": 6.413, "b": 6.499, "c": 9.521, "alpha": 71.56, "beta": 79.43, "gamma": 67.96}, "sites": [["Sr", "2i", 0.225, 0.4287, 0.327], ["Sr", "2i", 0.2293, 0.9573, 0.1092], ["Sr", "2i", 0.2614, 0.7726, 0.5215], ["Sr", "2i", 0.273, 0.5091, 0.932], ["Sn", "2i", 0.2843, 0.1512, 0.7439], ["N", "2i", 0.0212, 0.2983, 0.8927], ["N", "2i", 0.1005, 0.1709, 0.5759], ["N", "2i", 0.4844, 0.3678, 0.6936], ["N", "2i", 0.4924, 0.8213, 0.8638]], "relaxed_in": "r²SCAN", "starting_structure": "a calculated one from the Materials Project"}, "ground_state": {"method": "r²SCAN", "program": "dft", "energy_above_hull_meV_per_atom": 30, "band_gap_eV": 1.07, "band_gap_with_spin_orbit_eV": 1.07, "magnetic_order": "none"}, "run_times": {"this_property": ["HSE06 single point with band energies (18 atoms, 60 k-points, bands at 6 k-points): 37 s on 32 vCPUs (AMD EPYC).", "HSE06 single point with band energies (18 atoms, 12 k-points, bands at 1 k-point): 13 s on 16 vCPUs (AMD EPYC).", "HSE06+SOC single point with band energies (18 atoms, 12 k-points, bands at 1 k-point): 2.1 min on 16 vCPUs (Intel Xeon).", "Together these used 57 vCPU-minutes."]}}